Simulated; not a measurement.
{"formula": "YNb2Si2", "space_group": "I4/mmm", "property": "Bader charges", "method": {"name": "r²SCAN, with Bader's analysis of the density", "program": "our DFT code", "known_error": "In our tests on over 100 crystals, our DFT code's and VASP's mean charges of an element differed by 0.01 e in the median, and by about 0.3 e at most, in perchlorates, where our DFT code's match a calculation with all the electrons."}, "notes": ["A Bader charge is not an oxidation state: in a salt it's usually smaller, and in an alloy it also counts how the atoms share the space.", "Our own script averages the atoms' charges, and gives any maximum of the density on a bond between two like atoms of a non-metal or metalloid to those atoms.", "Electrons between the atoms, as in an electride, count as an atom's unless the density has a maximum there."], "values": {"mean_charges_e": {"Y": 1.7, "Nb": 0.53, "Si": -1.38}, "mean_basin_volumes_Å3": {"Y": 15.4, "Nb": 17.3, "Si": 22.1}}, "structure": {"cell": {"a": 4.02, "c": 11.657}, "sites": [["Y", "2a", 0, 0, 0], ["Nb", "4d", 0, 0.5, 0.25], ["Si", "4e", 0, 0, 0.398]], "relaxed_in": "r²SCAN", "starting_structure": "a calculated one from the Open Quantum Materials Database"}, "ground_state": {"method": "r²SCAN", "program": "our DFT code", "energy_above_hull_meV_per_atom": 61, "magnetic_order": "none"}, "run_times": {"this_property": ["Our DFT code, r²SCAN single point with Bader charges (5 atoms, 864 k-points): 11 s on 4 vCPUs (AMD EPYC)."]}}